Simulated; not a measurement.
{"formula": "C16H10F10KNO", "space_group": "P-1", "property": "electric field gradients and quadrupole couplings", "method": {"name": "r²SCAN+rVV10", "program": "dft", "known_error": "In our tests on 74 crystals, 83 quadrupole couplings of various elements lay typically 10% from the measured ones, and within 25% four times in five, though small ones can be far off."}, "notes": ["The gradients are for atoms at rest. Vzz is the tensor's principal value of largest size. A coupling is the size of eQVzz/h, for the isotope's tabulated quadrupole moment Q (Stone, IAEA, INDC(NDS)-0833, 2021). A site's number counts its element's sites in the structure's order.", "Our tests had no ²H, and no ¹⁴N in a molecule. Where water or a CH₃, NH₃ or NH₄ group turns, a measured coupling is an average, and can be far smaller.", "The remaining notes are on the crystal's structure and ground state.", "The gap in r²SCAN+rVV10 is typically 20 to 30% too narrow, by our tests."], "caution": "Some of these results are doubtful; see the notes after them.", "structure": {"cell": {"a": 8.272, "b": 10.276, "c": 10.98, "alpha": 76.6, "beta": 70.51, "gamma": 75.33}, "sites": [["K", "2i", 0.1484, 0.1207, 0.4779], ["C", "2i", 0.0091, 0.8689, 0.9033], ["C", "2i", 0.04, 0.8904, 0.7694], ["C", "2i", 0.0616, 0.4421, 0.3293], ["C", "2i", 0.1144, 0.7633, 0.9622], ["C", "2i", 0.173, 0.8095, 0.684], ["C", "2i", 0.179, 0.3895, 0.2056], ["C", "2i", 0.247, 0.6802, 0.883], ["C", "2i", 0.2744, 0.7022, 0.7489], ["C", "2i", 0.3048, 0.7339, 0.3595], ["C", "2i", 0.3231, 0.7849, 0.4615], ["C", "2i", 0.3635, 0.2495, 0.6559], ["C", "2i", 0.3875, 0.3019, 0.7527], ["C", "2i", 0.3822, 0.1987, 0.1258], ["C", "2i", 0.4434, 0.6913, 0.2556], ["C", "2i", 0.4846, 0.0618, 0.1688], ["C", "2i", 0.4959, 0.7924, 0.4469], ["O", "2i", 0.2635, 0.2523, 0.2385], ["N", "2i", 0.1781, 0.8341, 0.5556], ["H", "2i", 0.043, 0.6156, 0.6206], ["H", "2i", 0.0026, 0.5485, 0.3053], ["H", "2i", 0.1037, 0.3924, 0.1388], ["H", "2i", 0.1368, 0.4374, 0.3961], ["H", "2i", 0.2788, 0.4516, 0.154], ["H", "2i", 0.3086, 0.1898, 0.0623], ["H", "2i", 0.3978, -0.0096, 0.2242], ["H", "2i", 0.4255, 0.9815, 0.9165], ["H", "2i", 0.4383, 0.9284, 0.7712], ["H", "2i", 0.4689, 0.2704, 0.07], ["F", "2i", 0.0676, 0.006, 0.2835], ["F", "2i", 0.0892, 0.7431, 0.0913], ["F", "2i", 0.1225, 0.0502, 0.0235], ["F", "2i", 0.144, 0.7231, 0.3638], ["F", "2i", 0.2029, 0.2353, 0.6634], ["F", "2i", 0.2516, 0.3455, 0.8508], ["F", "2i", 0.3492, 0.5764, 0.9366], ["F", "2i", 0.3997, 0.6121, 0.6804], ["F", "2i", 0.4147, 0.6411, 0.165], ["F", "2i", 0.4732, 0.1519, 0.4647]], "relaxed_in": "r²SCAN+rVV10", "starting_structure": "a measured one from the Crystallography Open Database"}, "values": {"sites": {"K": {"Vzz_1e21_V_per_m2": 1.86, "asymmetry": 0.54, "isotope": "39K", "quadrupole_coupling_size_MHz": 2.71, "highest_NQR_line_MHz": 1.42}, "C1": {"Vzz_1e21_V_per_m2": 4.39, "asymmetry": 0.42}, "C2": {"Vzz_1e21_V_per_m2": 5.16, "asymmetry": 0.16}, "C3": {"Vzz_1e21_V_per_m2": 0.53, "asymmetry": 0.66}, "C4": {"Vzz_1e21_V_per_m2": 4.48, "asymmetry": 0.13}, "C5": {"Vzz_1e21_V_per_m2": 1.23, "asymmetry": 0.94}, "C6": {"Vzz_1e21_V_per_m2": 4.05, "asymmetry": 0.18}, "C7": {"Vzz_1e21_V_per_m2": 4.27, "asymmetry": 0.45}, "C8": {"Vzz_1e21_V_per_m2": 4.71, "asymmetry": 0.17}, "C9": {"Vzz_1e21_V_per_m2": 4.72, "asymmetry": 0.31}, "C10": {"Vzz_1e21_V_per_m2": 1.33, "asymmetry": 0.78}, "C11": {"Vzz_1e21_V_per_m2": 4.72, "asymmetry": 0.33}, "C12": {"Vzz_1e21_V_per_m2": 4.47, "asymmetry": 0.17}, "C13": {"Vzz_1e21_V_per_m2": 3.95, "asymmetry": 0.15}, "C14": {"Vzz_1e21_V_per_m2": 4.13, "asymmetry": 0.47}, "C15": {"Vzz_1e21_V_per_m2": 0.48, "asymmetry": 0.08}, "C16": {"Vzz_1e21_V_per_m2": 5.01, "asymmetry": 0.2}, "O": {"Vzz_1e21_V_per_m2": -18.5, "asymmetry": 0.84, "isotope": "17O", "quadrupole_coupling_size_MHz": 11.5, "highest_NQR_line_MHz": 3.11}, "N": {"Vzz_1e21_V_per_m2": 8.18, "asymmetry": 0.23, "Vzz_axis": "at 29° to its shortest bond (to C)", "isotope": "14N", "quadrupole_coupling_size_MHz": 4.04, "highest_NQR_line_MHz": 3.26}, "H1": {"Vzz_1e21_V_per_m2": 2.76, "asymmetry": 0.01, "isotope": "2H", "quadrupole_coupling_size_MHz": 0.19, "highest_NQR_line_MHz": 0.143}, "H2": {"Vzz_1e21_V_per_m2": 2.83, "asymmetry": 0.02, "isotope": "2H", "quadrupole_coupling_size_MHz": 0.195, "highest_NQR_line_MHz": 0.148}, "H3": {"Vzz_1e21_V_per_m2": 2.6, "asymmetry": 0.07, "isotope": "2H", "quadrupole_coupling_size_MHz": 0.18, "highest_NQR_line_MHz": 0.138}, "H4": {"Vzz_1e21_V_per_m2": 2.79, "asymmetry": 0.01, "isotope": "2H", "quadrupole_coupling_size_MHz": 0.193, "highest_NQR_line_MHz": 0.145}, "H5": {"Vzz_1e21_V_per_m2": 2.64, "asymmetry": 0.07, "isotope": "2H", "quadrupole_coupling_size_MHz": 0.182, "highest_NQR_line_MHz": 0.14}, "H6": {"Vzz_1e21_V_per_m2": 2.63, "asymmetry": 0.07, "isotope": "2H", "quadrupole_coupling_size_MHz": 0.182, "highest_NQR_line_MHz": 0.14}, "H7": {"Vzz_1e21_V_per_m2": 2.79, "asymmetry": 0.02, "isotope": "2H", "quadrupole_coupling_size_MHz": 0.193, "highest_NQR_line_MHz": 0.146}, "H8": {"Vzz_1e21_V_per_m2": 2.82, "asymmetry": 0.02, "isotope": "2H", "quadrupole_coupling_size_MHz": 0.195, "highest_NQR_line_MHz": 0.148}, "H9": {"Vzz_1e21_V_per_m2": 2.78, "asymmetry": 0.02, "isotope": "2H", "quadrupole_coupling_size_MHz": 0.192, "highest_NQR_line_MHz": 0.145}, "H10": {"Vzz_1e21_V_per_m2": 2.64, "asymmetry": 0.07, "isotope": "2H", "quadrupole_coupling_size_MHz": 0.182, "highest_NQR_line_MHz": 0.14}, "F1": {"Vzz_1e21_V_per_m2": 27.9, "asymmetry": 0.1}, "F2": {"Vzz_1e21_V_per_m2": 29.5, "asymmetry": 0.09}, "F3": {"Vzz_1e21_V_per_m2": 29.0, "asymmetry": 0.11}, "F4": {"Vzz_1e21_V_per_m2": 28.4, "asymmetry": 0.1}, "F5": {"Vzz_1e21_V_per_m2": 28.6, "asymmetry": 0.09}, "F6": {"Vzz_1e21_V_per_m2": 29.5, "asymmetry": 0.11}, "F7": {"Vzz_1e21_V_per_m2": 29.0, "asymmetry": 0.13}, "F8": {"Vzz_1e21_V_per_m2": 28.5, "asymmetry": 0.11}, "F9": {"Vzz_1e21_V_per_m2": 29.2, "asymmetry": 0.14}, "F10": {"Vzz_1e21_V_per_m2": 28.0, "asymmetry": 0.07}}}, "ground_state": {"method": "r²SCAN+rVV10", "program": "dft", "energy_above_hull_meV_per_atom": 416, "magnetic_order": "none"}, "notes_on_the_results": {"notes": ["By Löwdin's projections, N's p orbital along the axis of Vzz holds 1.08 electrons, and the two across it 1.54 each on average. These counts move charge from anions to cations, so they compare only between sites with like neighbours, and to about 0.03 electron. In our tests such counts followed large changes of a gradient, but not always those of about 10%.", "Where the asymmetry is near 1, Vzz's sign and axis say little.", "The remaining notes are on the crystal's structure and ground state.", "Its volume ends 6% smaller than in the measured structure from which it began. The calculation leaves out thermal and zero-point expansion."]}, "run_times": {"this_property": ["r²SCAN+rVV10 single point with electric field gradients (78 atoms, 60 k-points): 52 s on 16 vCPUs (AMD EPYC).", "r²SCAN+rVV10 single point (78 atoms, 60 k-points): 96 s on 16 vCPUs (AMD EPYC).", "Together these used 39 vCPU-minutes."]}}